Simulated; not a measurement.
{"formula": "ZnF2", "space_group": "P4_2/mnm", "property": "pair of antisites", "of": {"defect": "F and Zn on each other's sites", "charge": 0}, "method": {"name": "r²SCAN supercell, relaxed in a fixed cell", "program": "dft", "known_error": "It wasn't checked against measurement; in our tests larger cells changed it by up to 0.52 eV, and may change it by more where the two atoms aren't neighbours or leave their sites."}, "notes": ["DFT relaxed at least one pair, and any others may have been relaxed only by a learned potential (PET-OMat).", "Only the neutral defect was calculated, though in a crystal with a gap a charged one may cost less.", "The remaining notes are on the crystal's structure and ground state.", "The gap of a halide in r²SCAN is typically 25 to 35% too narrow, by our tests."], "caution": "Some of these results are doubtful; see the notes after them.", "values": {"energy_to_exchange_two_nearby_atoms_eV": null}, "structure": {"cell": {"a": 4.703, "c": 3.127}, "sites": [["Zn", "2a", 0, 0, 0], ["F", "4f", 0.3032, 0.3032, 0]], "relaxed_in": "r²SCAN", "starting_structure": "a measured one from the Crystallography Open Database"}, "ground_state": {"method": "r²SCAN", "program": "dft", "energy_above_hull_meV_per_atom": 0, "magnetic_order": "none"}, "notes_on_the_results": {"notes": ["Its energy isn't settled. No pair that was calculated stays exchanged: on relaxing, an atom goes back to its own site."]}, "run_times": {"this_property": ["The learned potential PET-OMat, relaxations of a supercell with an antisite pair, 2 runs (96 atoms, 2 defect positions): 53 to 61 s each on 16 vCPUs (AMD EPYC).", "r²SCAN relaxation in a fixed cell, 4 runs (96 atoms, 4 k-points): from 49 s (11 steps) to 2.2 min (28 steps) on 16 vCPUs (Intel Xeon), summing to 6.8 min.", "r²SCAN single point, 8 runs (96 atoms, 4 k-points, spin-polarised): 23 to 37 s each on 16 vCPUs (Intel Xeon), summing to 4.3 min.", "r²SCAN single point, 2 runs (6 atoms): 5 s (64 k-points) and 7 s (432 k-points) on 4 vCPUs (Intel Xeon).", "Together these used 3.5 vCPU-hours.", "Its runs, timed or not, include those on the perfect crystal."]}}